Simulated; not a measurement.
{"formula": "SrCuGe2", "space_group": "Cmcm", "property": "optical response and colour of a metal", "method": {"name": "r²SCAN", "program": "dft", "known_error": "In our tests on 21 metals, its reflectance near 633 nm missed the measured one by 4 percentage points in the median, but by 19 to 28 in copper, TiN and AuAl₂, and in an earlier test by 38 in VN."}, "notes": ["The spectrum is that of independent particles, without local fields or spin–orbit coupling. The free electrons' damping isn't calculated, but taken as 0.1 eV. The transitions between bands are smeared by 0.1 eV, and their lifetimes, which would smooth peaks and dips, are left out.", "A reflectance is a flat surface's at normal incidence, and the colour is that of its mirror reflection in daylight. They and ε are means over polarisations. The film is free-standing and has that mean ε, and the sunlight is AM1.5G. The sphere is far smaller than the wavelength, and a value for a range is a mean over photon energy.", "r²SCAN puts the filled d bands of Cu too high, so any transitions from them begin too low, in a true metal by some tenths of an eV.", "The lowest plasmon is taken as the first energy at which ε₁ rises through zero with an ε₂ under 2, or under 5 if that zero is sharp. The strongest peak of energy loss can lie far higher. Over 8 eV ε₁ often grazes zero, so the plasmon can be many eV wide, and another zero could have counted. Its energy hasn't been tested against measurement."], "structure": {"cell": {"a": 4.441, "b": 17.873, "c": 4.163}, "sites": [["Sr", "4c", 0, 0.107, 0.25], ["Cu", "4c", 0, 0.3237, 0.25], ["Ge", "4c", 0, 0.4603, 0.25], ["Ge", "4c", 0, 0.7507, 0.25]], "relaxed_in": "r²SCAN", "starting_structure": "a calculated one from the Open Quantum Materials Database"}, "values": {"unscreened_plasma_energy_of_free_electrons_eV": 4.75, "least_unscreened_plasma_energy_over_polarisations_eV": 2.78, "polarisation_of_plasmon_and_onset": "along c", "lowest_plasmon_eV": 13.32, "interband_onset_eV": null, "reflectance_percent": {"450 nm": 42, "550 nm": 44, "633 nm": 47, "650 nm": 48}, "permittivity_at_633_nm": {"ε1": 0.65, "ε2": 11}, "interband_ε2": {"0.5 eV": 44, "0.75 eV": 26, "1 eV": 19, "1.25 eV": 15, "1.5 eV": 12, "2 eV": 10, "3 eV": 12, "5 eV": 7.2}, "colour_CIELAB": {"L*": 72, "a*": 2, "b*": 2, "C*": 3}, "sunlight_absorbed_by_an_opaque_piece_percent": 44, "daylight_through_a_10_nm_film_percent": 38, "width_of_hyperbolic_range_eV": 0.0, "absorption_of_a_small_sphere_in_water_um2_per_um3": {"400 to 700 nm": 20, "700 to 1350 nm": 7.8}, "mean_interband_ε2_from_800_to_2500_nm": 21}, "ground_state": {"method": "r²SCAN", "program": "dft", "energy_above_hull_meV_per_atom": 17, "magnetic_order": "none"}, "notes_on_the_results": {"notes": ["The free electrons' plasma energy is 4.75 eV (5.2 along a, 2.8 along b and 5.7 along c). The plasmon is given for light polarised along c, where the crystal conducts best. That polarisation's ε₁ first rises through zero at 2.23 eV, but with an ε₂ of 11 that is too damped to count as a plasmon. The lowest zero that is sharp, or has little loss, is the plasmon at 13.32 eV.", "Up to 8 eV, the mean ε₂ of the transitions between bands has a local peak of 12 at 2.8 eV. For light polarised along c, the ε₂ of the transitions between bands is already over 1 at 0.3 eV, the lowest energy that is looked at, so no onset is given. A clear window, in which it stays under 1 just above the plasmon, is looked for only where the plasmon lies under 5 eV.", "At 633 nm, by axis, ε is −4.1 + 7.4i along a, 8.4 + 11i along b and −2.3 + 13i along c. Depending on the polarisation, it reflects 52% along a, 38% along b and 51% along c, a contrast of 14 points.", "The absorption of a small sphere of it in water has no strong, clear peak between 0.5 and 5 eV, but rises to 74 μm² per μm³ by 5 eV. The sphere's plasmon needs ε₁ near −3.5 and a small ε₂.", "From 1.32 eV to 2.84 eV, ε₁ is negative for one polarisation and positive for another, and that is the widest of several such stretches. But to count as hyperbolic it has to be larger in size than ε₂ in both, and no such range is 0.05 eV wide. Within that stretch it comes nearest at 1.76 eV, where ε is −7.8 + 7.7i along a, 8.1 + 9.5i along b and −3.6 + 13i along c."]}, "run_times": {"this_property": ["r²SCAN single point with independent-particle optics (8 atoms, 360 k-points, 180-point k-mesh for the optics, 116 bands, k·p interpolation between the k-points): 1.9 min on 4 vCPUs (AMD EPYC)."]}}